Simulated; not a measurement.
{"formula": "Mg2Ir3Sn", "space_group": "P-3m1", "property": "electric field gradients and quadrupole couplings", "method": {"name": "r²SCAN", "program": "dft", "known_error": "In our tests on 74 crystals, 83 quadrupole couplings of various elements lay typically 10% from the measured ones, and within 25% four times in five, though small ones can be far off."}, "notes": ["Spin–orbit coupling is left out, which can move the gradients at and beside Ir and Sn. In our tests it moved some heavy elements' by next to nothing, and Bi's in Bi₂Se₃ by over half."], "caution": "Some of these results are doubtful; see the notes after them.", "structure": {"cell": {"a": 4.43, "c": 5.412}, "sites": [["Mg", "2d", "1/3", "2/3", 0.1554], ["Ir", "1a", 0, 0, 0], ["Ir", "2d", "1/3", "2/3", 0.6634], ["Sn", "1b", 0, 0, 0.5]], "relaxed_in": "r²SCAN", "starting_structure": "a guess, made by putting other elements into another crystal's structure, and relaxing or resizing it with learned potentials"}, "values": {"sites": null}, "ground_state": {"method": "r²SCAN", "program": "dft", "energy_above_hull_meV_per_atom": 0, "magnetic_order": "none"}, "notes_on_the_results": {"notes": ["The gradients are for atoms at rest. Vzz is the tensor's principal value of largest size, in 10²¹ V/m², and η its asymmetry. C_Q is the size of eQVzz/h, for ¹⁹¹Ir, which has spin 3/2 and Q = +816 mb (Stone, IAEA, INDC(NDS)-0833, 2021). A site's number counts its element's sites in the structure's order. None is given as a value, since a gradient at Ir didn't settle.", "At Ir1, Vzz = +2.29 along c (towards a neighbouring Sn) and η = 0, so ¹⁹¹Ir has C_Q = 45.1 MHz and its NQR line at 22.6 MHz. A coarser mesh of k-points changes it by 13%.", "The gradient at Ir2 didn't settle, since its Vzz of about −0.81 changes by 0.44 on a coarser mesh of k-points.", "By Löwdin's projections, Ir1's d orbitals hold 8.48 electrons, and dxy + dx²−y² − (dxz + dyz)/2 − dz² is +0.18, with z along the axis of Vzz. These counts move charge from anions to cations, so they compare only between sites with like neighbours, and to about 0.03 electron. A positive imbalance makes Vzz more positive, but uneven p orbitals, which aren't counted, often outweigh it.", "Vzz at other sites: Mg +0.05, Sn −0.62.", "At another element's site that isn't called unsure, a coarser mesh of k-points may change the gradient by up to a quarter, or by 0.04 × 10²¹ V/m² where it is small.", "The remaining notes are on the crystal's structure and ground state.", "Learned potentials relaxed some other structures of this formula and put them higher, and DFT didn't calculate them, so one may still be lower."]}, "run_times": {"this_property": ["r²SCAN single point with electric field gradients (6 atoms, 4,500 k-points, 800 eV cutoff): 33 s on 16 vCPUs (AMD EPYC).", "r²SCAN single point with electric field gradients (6 atoms, 2,304 k-points, 800 eV cutoff): 60 s on 4 vCPUs (AMD EPYC).", "r²SCAN single point (6 atoms, 972 k-points): 15 s on 4 vCPUs (AMD EPYC).", "Together these used 14 vCPU-minutes."]}}